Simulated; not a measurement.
{"formula": "Ni15Ti4O24", "space_group": "P-3m1", "property": "Bader charges", "method": {"name": "r²SCAN+U (U = 2.4 eV on Ni and 1.4 eV on Ti), with Bader's analysis of the density", "program": "our DFT code", "known_error": "In our tests on over 100 crystals, our DFT code's and VASP's mean charges of an element differed by 0.01 e in the median, and by about 0.3 e at most, in perchlorates, where our DFT code's match a calculation with all the electrons."}, "notes": ["Sites are numbered by element in the order of the structure's list, and are given only where an element's atoms differ by 0.05 e or more.", "A Bader charge is not an oxidation state: in a salt it's usually smaller, and in an alloy it also counts how the atoms share the space.", "Our own script averages the atoms' charges, and gives any maximum of the density on a bond between two like atoms of a non-metal or metalloid to those atoms.", "The remaining notes are on the crystal's structure and ground state.", "In our tests on oxides of divalent Mn or Ni, the gap in r²SCAN with a U was mostly too narrow, by up to 1.8 eV.", "r²SCAN+U can choose the wrong magnetic order, or give one to a crystal that really has none."], "structure": {"cell": {"a": 5.904, "c": 14.375}, "sites": [["Ni", "1a", 0, 0, 0], ["Ni", "2d", "1/3", "2/3", 0.3324], ["Ni", "3e", 0.5, 0, 0], ["Ni", "3f", 0.5, 0, 0.5], ["Ni", "6i", 0.1648, 0.8352, 0.1665], ["Ti", "2c", 0, 0, 0.3759], ["Ti", "2d", "1/3", "2/3", 0.7117], ["O", "2c", 0, 0, 0.2483], ["O", "2d", "1/3", "2/3", 0.0831], ["O", "2d", "1/3", "2/3", 0.5832], ["O", "6i", 0.1503, 0.8497, 0.9252], ["O", "6i", 0.1703, 0.8297, 0.4174], ["O", "6i", 0.4965, 0.5035, 0.247]], "relaxed_in": "r²SCAN+U (U = 2.4 eV on Ni and 1.4 eV on Ti)", "starting_structure": "a calculated one from the Materials Project"}, "values": {"mean_charges_e": {"Ni": 1.35, "Ti": 2.28, "O": -1.22}, "charges_of_unlike_sites_e": {"Ni1": 1.51, "Ni2": 1.36, "Ni3": 1.31, "Ni4": 1.35, "Ni5": 1.33, "O1": -1.24, "O2": -1.29, "O3": -1.25, "O4": -1.14, "O5": -1.25, "O6": -1.24}, "mean_basin_volumes_Å3": {"Ni": 8.3, "Ti": 8.3, "O": 11.5}}, "ground_state": {"method": "r²SCAN+U", "program": "our DFT code", "energy_above_hull_meV_per_atom": 0, "magnetic_order": "ferrimagnetic"}, "run_times": {"this_property": ["Our DFT code, r²SCAN+U single point with Bader charges (43 atoms, 196 k-points, spin-polarised): 1.9 min on 16 vCPUs (AMD EPYC)."]}}